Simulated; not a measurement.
{"film": "amorphous In–Zn oxide (In:Zn = 1:3)", "defect": "one H in an oxygen vacancy", "method": "Plane-wave PAW DFT in VASP 6.6.1, with the potentials In_d, Ga_d_GW, Zn, O and H, at 450 eV, in a periodic amorphous cell of about 72 metal atoms, made self-consistent at the one k-point (¼, ¼, ¼). Each run begins with a rough one in PBEsol, which in a charged cell gives a BRMIX warning, as it starts from neutral atoms. Every run is a single point at a structure that r²SCAN relaxed in our DFT code, in a cell that a learned potential had quenched. A defect's structure is a minimum from a search about one site. It needn't be the lowest there, nor its charge the stable one. The cell has one defect for about 100 O, and a uniform background cancels any charge. Its O are matched to the perfect film's by the least movement, which also names any vacant site, and a distance from the defect is from the nearest of that site and its H. r²SCAN and LAK are meta-GGAs, and HSE06 is a screened hybrid. A shift is a core electron's binding energy, as XPS sees it, less its element's mean in the perfect cell. An initial-state shift has no hole, and is that of the depth of r²SCAN's 1s level, for the metals too. A shift with the hole comes from the cost in total energy of taking an electron from one atom's O 1s, In 3d, Ga 2p or Zn 2p shell and out of the cell, while the valence electrons relax, without spin, and the atoms and the other core electrons are held. That cost less the 1s level's depth is set against its mean over eight O, or two atoms of that metal, drawn at random from the perfect cell, and the difference is added to the initial-state shift. A defect's cell is aligned with the perfect one on the levels of the half of the atoms that lie furthest from the defect. The atoms described are any hydroxyl's O, the nearest metal to any H on metal and, where electrons are trapped, the nearby metal or pair of metals whose spheres gain most s electrons in r²SCAN. Beside an H, those must also match the metals that hold the electrons in our DFT code. If that leaves no O or no metal, the most changed one is added, which is that within 4 Å whose 1s level the defect moves most, up or down. In, Ga and Zn count as bonded to O within 2.65, 2.35 and 2.5 Å, and to H within 2.45, 2.2 and 2.25, and H to O within 1.3. Sites with no such form, which can be most of them, give no value. Two sites that lead to one form count once, and a quantity is over those that have it in all its methods.", "film's_making": "The film is modelled by 7 cubic, periodic and stoichiometric cells of 153 atoms, with no surface and no hydrogen of their own. A learned potential cooled each from a melt, at 30 K/ps from 1,900 to 700 K, at no pressure. Most compositions were cooled more slowly, but those like this one then tend to crystallise. 3 more of this film's cells were dropped for beginning to crystallise. r²SCAN relaxed the cells to zero pressure, though a cube keeps a shear stress of about 1 GPa, and aged them: it put a vacancy (neutral, and +2) or a proton at each O, or a hydride beside each metal atom, relaxed, undid that and relaxed again, and kept any form that was over 0.04 eV lower with no O–O or metal–metal bond. A wider search can still find lower ones. A sputtered or ALD film isn't made so, and its structure may differ.", "known_errors": "An initial-state shift can have the wrong sign beside a defect: in our first 450 or so defects, r²SCAN's hole added 0.4 to 1.0 eV at a hydroxyl, and took 0.3 to 1.0 eV from a metal with trapped electrons, 0.2 ± 0.1 from a hydride's metal and 0.1 ± 0.2 from an O beside a vacancy. Beside a charged defect that was alone, with no free carriers, the shifts would be roughly 0.2 eV higher for each positive charge and lower for each negative one, which can be 100% of them, and that isn't added. The few drawn atoms leave the zero of the shifts with a hole unsure by about 0.04 eV, or 8% of a shift of 0.5 eV. In five defects' cells, a cutoff of 600 eV or four k-points moved r²SCAN's shifts by at most 0.01 eV, or 2% of their mean size. Between gases, such shifts were within about 5% of those of PySCF with all electrons, though each metal had only two or three gases. No larger cell was tried, and no second code has repeated a film.", "lab_check": "Against hydroxyls' measured O 1s shifts in eight crystalline hydroxides and oxyhydroxides, r²SCAN's were 14% (0.16 eV) off on average, mostly too small, which passes our bar of 25%. LAK's and HSE06's were 12% off. In amorphous InGaZnO₄, ZnGa₂O₄ and ZnAl₂O₄, seven separations of O 1s from a metal's line, less the same in that metal's own oxide, were 92% (0.23 eV) off in r²SCAN, which misses that bar, though the sources themselves scatter by 0.1 to 0.3 eV. The shifts of metal–metal bonds in GaSe and InSe had the right sign and were 33% too small, but are too few for a test. No shift at a vacancy or a hydride was checked.", "summary_of": "XPS shifts", "density_g/cm³": 6.03, "cells": 7, "the In 3d shift of a metal with a share of the trapped electrons at charge −1 (with two electrons trapped on metals), with the hole, in eV": {"values": 21, "how_many_of_those_are_of_a_form_that": {"is shallow in r²SCAN, and may ionise in a larger cell": 21, "lies over another that a wider search found at its site": 14, "is of a sort that in HSE06 is almost never as stable as charge +1, except in Ga-rich films with no In": 21, "relaxes to another structure in HSE06": 1, "leaves a lasting rearrangement of the film": 2}, "mean": {"r²SCAN": -0.42, "LAK": -0.44, "HSE06": -0.49}, "standard_deviation": {"r²SCAN": 0.2, "LAK": 0.22, "HSE06": 0.23}, "least": {"r²SCAN": -0.86, "LAK": -0.91, "HSE06": -0.99}, "most": {"r²SCAN": -0.03, "LAK": -0.02, "HSE06": -0.05}, "mean_by_the_atom's_neighbours,_or_for_a_hydroxyl's_H_by_its_O's": {"3 O (3 values)": {"r²SCAN": -0.26, "LAK": -0.28, "HSE06": -0.28}, "4 O (11 values)": {"LAK": -0.49, "HSE06": -0.55}, "5 O (3 values)": {"LAK": -0.48, "HSE06": -0.56}}}, "the O 1s shift of the most changed O within 4 Å at charge +1, with the hole, in eV": {"values": 21, "how_many_of_those_are_of_a_form_that": {"leaves a lasting rearrangement of the film": 3, "relaxes to another structure in HSE06": 1, "lies over another that a wider search found at its site": 1}, "mean": {"r²SCAN": 0.21, "LAK": 0.21, "HSE06": 0.22}, "standard_deviation": {"r²SCAN": 0.31, "LAK": 0.32, "HSE06": 0.33}, "least": {"HSE06": -0.5}, "most": {"r²SCAN": 0.56, "LAK": 0.58, "HSE06": 0.6}, "mean_by_the_atom's_neighbours,_or_for_a_hydroxyl's_H_by_its_O's": {"In2Zn2 (4 values)": {"r²SCAN": 0.16, "LAK": 0.18, "HSE06": 0.21}, "InZn3 (10 values)": {"r²SCAN": 0.23, "LAK": 0.23, "HSE06": 0.24}, "Zn4 (4 values)": {"r²SCAN": 0.31, "LAK": 0.3, "HSE06": 0.3}}}, "the O 1s shift of the most changed O within 4 Å at charge −1 (with two electrons trapped on metals), with the hole, in eV": {"values": 27, "how_many_of_those_are_of_a_form_that": {"is shallow in r²SCAN, and may ionise in a larger cell": 26, "lies over another that a wider search found at its site": 16, "is of a sort that in HSE06 is almost never as stable as charge +1, except in Ga-rich films with no In": 27, "relaxes to another structure in HSE06": 1, "leaves a lasting rearrangement of the film": 3}, "mean": {"r²SCAN": -0.52, "LAK": -0.54, "HSE06": -0.56}, "standard_deviation": {"r²SCAN": 0.56, "LAK": 0.57, "HSE06": 0.59}, "least": {"r²SCAN": -1.67, "LAK": -1.73, "HSE06": -1.73}, "most": {"r²SCAN": 0.77, "LAK": 0.79, "HSE06": 0.81}, "mean_by_the_atom's_neighbours,_or_for_a_hydroxyl's_H_by_its_O's": {"In2Zn2 (3 values)": {"r²SCAN": -0.38, "LAK": -0.4, "HSE06": -0.42}, "InZn2 (6 values)": {"r²SCAN": -1.09, "LAK": -1.12, "HSE06": -1.15}, "InZn3 (3 values)": {"r²SCAN": 0.03, "LAK": 0.02, "HSE06": 0.03}, "Zn3 (3 values)": {"r²SCAN": -0.73, "LAK": -0.76, "HSE06": -0.8}, "Zn4 (5 values)": {"r²SCAN": -0.22, "LAK": -0.26, "HSE06": -0.27}}}, "the Zn 2p shift of a metal with a share of the trapped electrons at charge −1 (with two electrons trapped on metals), with the hole, in eV": {"values": 25, "how_many_of_those_are_of_a_form_that": {"is shallow in r²SCAN, and may ionise in a larger cell": 23, "is of a sort that in HSE06 is almost never as stable as charge +1, except in Ga-rich films with no In": 25, "lies over another that a wider search found at its site": 12, "relaxes to another structure in HSE06": 1, "leaves a lasting rearrangement of the film": 2}, "mean": {"r²SCAN": 0.13, "LAK": 0.07, "HSE06": 0.08}, "standard_deviation": {"r²SCAN": 0.22, "LAK": 0.23, "HSE06": 0.24}, "least": {"r²SCAN": -0.31, "LAK": -0.37, "HSE06": -0.44}, "most": {"r²SCAN": 0.51, "LAK": 0.48}, "mean_by_the_atom's_neighbours,_or_for_a_hydroxyl's_H_by_its_O's": {"2 O (7 values)": {"r²SCAN": 0.3, "LAK": 0.27, "HSE06": 0.26}, "2 O and 1 H (3 values)": {"r²SCAN": 0.29, "LAK": 0.21, "HSE06": 0.24}, "3 O (14 values)": {"r²SCAN": 0.01, "LAK": -0.05, "HSE06": -0.05}}}, "the Zn 2p shift of the nearest metal to an H on metal at charge +1, with the hole, in eV": {"values": 20, "how_many_of_those_are_of_a_form_that": {"leaves a lasting rearrangement of the film": 3, "relaxes to another structure in HSE06": 1, "lies over another that a wider search found at its site": 1}, "mean": {"r²SCAN": 0.38, "LAK": 0.35, "HSE06": 0.39}, "standard_deviation": {"r²SCAN": 0.22, "LAK": 0.25, "HSE06": 0.23}, "least": {"r²SCAN": 0.09, "LAK": 0.02, "HSE06": 0.08}, "most": {"r²SCAN": 1.03, "LAK": 1.06, "HSE06": 1.07}}, "the Zn 2p shift of the nearest metal to an H on metal at charge −1 (with two electrons trapped on metals), with the hole, in eV": {"values": 23, "how_many_of_those_are_of_a_form_that": {"is shallow in r²SCAN, and may ionise in a larger cell": 22, "is of a sort that in HSE06 is almost never as stable as charge +1, except in Ga-rich films with no In": 23, "lies over another that a wider search found at its site": 13, "relaxes to another structure in HSE06": 1, "leaves a lasting rearrangement of the film": 2}, "mean": {"r²SCAN": 0.07, "LAK": 0.03, "HSE06": 0.04}, "standard_deviation": {"r²SCAN": 0.22, "LAK": 0.23, "HSE06": 0.23}, "least": {"r²SCAN": -0.29, "LAK": -0.4, "HSE06": -0.38}, "most": {"r²SCAN": 0.62, "LAK": 0.58, "HSE06": 0.62}}, "the change from the perfect film in the mean initial-state shift of the O within 4 Å of the defect at charge +1, in eV": {"values": 21, "how_many_of_those_are_of_a_form_that": {"leaves a lasting rearrangement of the film": 3, "relaxes to another structure in HSE06": 1, "lies over another that a wider search found at its site": 1}, "mean": {"r²SCAN": 0.11}, "standard_deviation": {"r²SCAN": 0.05}, "least": {"r²SCAN": 0.03}, "most": {"r²SCAN": 0.21}}, "the change from the perfect film in the mean initial-state shift of the O within 4 Å of the defect at charge −1 (with two electrons trapped on metals), in eV": {"values": 27, "how_many_of_those_are_of_a_form_that": {"is shallow in r²SCAN, and may ionise in a larger cell": 26, "lies over another that a wider search found at its site": 16, "is of a sort that in HSE06 is almost never as stable as charge +1, except in Ga-rich films with no In": 27, "relaxes to another structure in HSE06": 1, "leaves a lasting rearrangement of the film": 3}, "mean": {"r²SCAN": -0.08}, "standard_deviation": {"r²SCAN": 0.06}, "least": {"r²SCAN": -0.18}, "most": {"r²SCAN": 0.09}}, "the change from the perfect film in the number of the cell's O with an initial-state shift of over +0.8 eV at charge +1": {"values": 21, "how_many_of_those_are_of_a_form_that": {"leaves a lasting rearrangement of the film": 3, "relaxes to another structure in HSE06": 1, "lies over another that a wider search found at its site": 1}, "mean": {"r²SCAN": -0.05}, "standard_deviation": {"r²SCAN": 0.22}, "least": {"r²SCAN": -1.0}, "most": {"r²SCAN": 0.0}}, "the change from the perfect film in the number of the cell's O with an initial-state shift of over +0.8 eV at charge −1 (with two electrons trapped on metals)": {"values": 27, "how_many_of_those_are_of_a_form_that": {"is shallow in r²SCAN, and may ionise in a larger cell": 26, "lies over another that a wider search found at its site": 16, "is of a sort that in HSE06 is almost never as stable as charge +1, except in Ga-rich films with no In": 27, "relaxes to another structure in HSE06": 1, "leaves a lasting rearrangement of the film": 3}, "mean": {"r²SCAN": -0.07}, "standard_deviation": {"r²SCAN": 0.27}, "least": {"r²SCAN": -1.0}, "most": {"r²SCAN": 0.0}}}